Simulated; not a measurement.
{"formula": "KNO3", "space_group": "Pnma", "property": "orbital make-up of the electronic states", "method": {"name": "r²SCAN, with Löwdin's projections of the states", "program": "our DFT code", "known_error": "In our tests on 61 crystals, our DFT code and VASP agreed within 0.05 eV on a centre and 1 point on a share nine times in ten, but another choice of orbitals often changes a share by 10 to 60% of itself, and typically moves a centre by 0.1 eV, or by 0.3 for an early metal's d and 0.7 for a metal's p."}, "notes": ["Our DFT code projects the states on free atoms' orbitals, made orthogonal by Löwdin's method, and our own script averages over energy, so counts and shares are approximate.", "A shell's centre is the mean energy of the middle 80% of its filled states, over all its element's atoms, and its marks are the means around their 10% and 90% points. Its count includes its share of the bonds, so a formally empty shell has one too.", "What a shell has below the lowest energy that is counted, as in the 2s bands of N, O and F, is left out, so its count can be short.", "Energies are from the valence-band top, and states are counted down to −12 eV, or −17 for K 3p. A shell may have gaps between its marks, so its centre is a mean and needn't be a level. Weight in a distant band can pull a mark far out, and the centre too.", "The shares of the highest filled and the lowest empty state are means over any states that are degenerate with them. Those within 0.3 eV can differ, since a flatter band nearby can outweigh that state.", "The rest of the states lies in shells that aren't named, such as most elements' outer s, or in no orbital, as between the atoms. Most metals' empty p shells aren't projected on, so their neighbours' counts and shares take in part of that weight.", "The remaining notes are on the crystal's structure and ground state.", "The gap in r²SCAN is typically 20 to 30% too narrow, by our tests."], "caution": "The crystal's structure or ground state is in some doubt; see the notes after the results.", "structure": {"cell": {"a": 7.114, "b": 5.753, "c": 7.058}, "sites": [["K", "4c", 0.1419, 0.25, 0.0962], ["N", "4c", 0.135, 0.25, 0.6387], ["O", "4c", 0.2469, 0.25, 0.5021], ["O", "8d", 0.0798, 0.0615, 0.7085]], "relaxed_in": "r²SCAN", "starting_structure": "a calculated one from the Materials Project"}, "values": {"filled_shells": {"K 3p": {"electrons_per_atom": 6.0, "centre_eV": -11.47, "lower_mark_eV": -11.7, "upper_mark_eV": -11.1}, "N 2p": {"electrons_per_atom": 1.8, "centre_eV": -7.67, "lower_mark_eV": -8.0, "upper_mark_eV": -7.2}, "O 2p": {"electrons_per_atom": 4.5, "centre_eV": -2.98, "lower_mark_eV": -8.1, "upper_mark_eV": -0.4}}, "shares_within_0.3_eV_of_the_valence_band_top_percent": {"O 2p": 99, "the rest": 1}, "shares_within_0.3_eV_of_the_conduction_band_bottom_percent": {"O 2p": 56, "N 2p": 38, "the rest": 7}, "shares_of_the_highest_filled_state_percent": {"O 2p": 100}, "shares_of_the_lowest_empty_state_percent": {"O 2p": 55, "N 2p": 37, "the rest": 8}}, "ground_state": {"method": "r²SCAN", "program": "our DFT code", "energy_above_hull_meV_per_atom": 15, "magnetic_order": "none"}, "notes_on_the_results": {"notes": ["The highest energy at which K 3p holds most of the states is −11.28 eV, and the next band begins 1.20 eV above that.", "The remaining notes are on the crystal's structure and ground state.", "The crystal's relaxation moved far from the starting structure.", "The crystal lies 15 meV per atom above another structure of this formula, a measured one (COD 9012754) in space group Pnma too but with its atoms arranged differently."]}, "run_times": {"this_property": ["Our DFT code, r²SCAN single point with density of states (20 atoms, 80 k-points, 640-point k-mesh for the density of states): 22 s on 16 vCPUs (AMD EPYC)."]}}